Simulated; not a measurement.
{"formula": "LiMgVO4", "space_group": "Cmcm", "property": "relaxed structure and ground state", "method": {"name": "PBE0", "program": "dft", "in_general": "The crystal is relaxed with density functional theory in a plane-wave PAW code, using PBE0, a hybrid functional with a quarter of exact exchange, with spin. DFT starts from a learned potential's guess (PET-MAD or PET-OMat) where that lies near the starting structure, and from the starting structure too where the guess goes far. A few collinear magnetic orders are tried wherever a moment survives, and the relaxation keeps the starting symmetry unless such an order lowers it. All this is at 0 K, for perfectly ordered crystals, without zero-point energy, spin–orbit coupling, a Hubbard U or long-range dispersion forces. Here r²SCAN relaxes each crystal first and searches its magnetic orders. PBE0 then relaxes it again on a coarser k-mesh, and its energy is corrected to the usual mesh by the change that r²SCAN shows between the two. In HSE06, where we tested it, that leaves an error of about 2 meV per atom in an insulator, and up to 20 in a metal. Where both functionals give a crystal no moments and a gap of over 0.15 eV, and r²SCAN shows that the coarser mesh displaces its structure, that is corrected in the same way."}, "values": {"volume_Å3_per_atom": 10.7, "density_g_per_cm3": 3.24, "band_gap_eV": 6.01, "least_direct_gap_eV": 6.17, "magnetic_order": "none"}, "structure": {"cell": {"a": 5.628, "b": 8.566, "c": 6.213}, "sites": [["Li", "4c", 0, 0.3374, 0.25], ["Mg", "4a", 0, 0, 0], ["V", "4c", 0, 0.6455, 0.25], ["O", "8f", 0, 0.2419, 0.5314], ["O", "8g", 0.2436, 0.5211, 0.25]], "relaxed_in": "PBE0", "starting_structure": "a measured one from the Crystallography Open Database", "before_relaxation": {"space_group": "Cmcm", "cell": {"a": 5.628, "b": 8.612, "c": 6.238}, "sites": [["Li", "4c", 0, 0.3359, 0.25], ["Mg", "4a", 0, 0, 0], ["V", "4c", 0, 0.649, 0.25], ["O", "8f", 0, 0.2416, 0.5314], ["O", "8g", 0.2474, 0.5191, 0.25]]}}, "measured": ["Measured at 293 K: a = 5.628 Å, b = 8.612 Å and c = 6.238 Å (European Journal of Solid State and Inorganic Chemistry 25, 609, 1988; COD 4030193). The relaxed volume is 0.9% smaller. In the measured cell, the relaxed fractional coordinates put every atom within 0.03 Å of its measured place."], "notes_on_the_results": {"notes": ["Relaxed LiMgVO₄: space group Cmcm, 14 atoms in the primitive cell, 10.70 Å³ per atom, 3.24 g/cm³", "Neighbours: Li has 4 O (2 at 1.93 and 2 at 2.09 Å) [LiO₄, with angles of 82, 109 and 130°]. Mg has 6 O (2 at 2.08 and 4 at 2.13 Å) [MgO₆ octahedron, angles 85 to 95°]. V has 4 O (2 at 1.67 and 2 at 1.74 Å) [VO₄ tetrahedron, angles 104 to 111°]. O1 has 1 V at 1.67 Å, 1 Li at 1.93 Å and 1 Mg at 2.08 Å. O2 has 1 V at 1.74 Å, 1 Li at 2.09 Å and 2 Mg at 2.13 Å. The shortest Li–V distance is 2.64 Å, Mg–Mg 3.11 Å, Li–Mg 3.28 Å, Mg–V 3.41 Å and V–V 3.98 Å.", "Formation energy: −2.620 eV per atom, from bcc Li (space group Im-3m), hcp Mg (space group P6_3/mmc), bcc V (space group Im-3m) and O₂ molecules.", "Magnetism: no moments.", "r²SCAN had relaxed the crystal to 10.70 Å³ per atom.", "Band gap (PBE0): 6.01 eV, indirect, from the zone-boundary point k = (0, 1, 0) to Γ. The least direct gap is 6.17 eV, at the zone-boundary point k = (0, 1, 0). On this structure r²SCAN's gap is 3.96 eV, and its least direct gap is 4.11 eV. Here k is in the reciprocal axes of the conventional cell."]}, "run_times": {"this_calculation": ["r²SCAN single point, 4 runs (14 atoms): from 5 s (3×3×3 k-mesh) to 11 s (288 k-points) on 4 vCPUs (AMD EPYC), summing to 32 s.", "r²SCAN relaxation (14 atoms, 60 k-points, 6 steps): 10 s on 4 vCPUs (AMD EPYC).", "PBE0 relaxation (14 atoms, 3×3×3 k-mesh, 5 steps): 18 s on 16 vCPUs (AMD EPYC).", "r²SCAN single point with band energies, 2 runs (14 atoms, 60 k-points): 5 s (bands at 8 k-points) and 9 s (bands at 91 k-points) on 4 vCPUs (AMD EPYC).", "PBE0 single point with band energies (14 atoms, 45 k-points, bands at 1 k-point): 9 s on 16 vCPUs (AMD EPYC).", "Together these used 11 vCPU-minutes."]}}